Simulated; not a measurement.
{"formula": "Na5MnZr2F15", "space_group": "Cmcm", "property": "magnetocrystalline anisotropy and orbital moments", "method": {"name": "r²SCAN with spin–orbit coupling, in the projected form, by second variation, without the spins' canting", "program": "dft", "known_error": "On insulators with first-row d³ or high-spin d⁵ ions in our tests, it missed the measured anisotropy by up to 0.35 meV per magnetic atom. On eight of those in the DFT code, second variation missed by up to 0.13 meV, which was half of that crystal's measured value, and gave the wrong sign for one with a tiny anisotropy. r²SCAN has no unique form for spins that can tilt. On 60 random magnets with small cells, in the DFT code but with older PAW data and coarser k-meshes, the spin–orbit part in its multicollinear form, which we trust less, differed from the projected form's by a median of 21%, and had the other sign for 6."}, "notes": ["These values belong to the calculated collinear order, which may well not be the real one, and another order would have others.", "Spin–orbit coupling is added to the collinear state by second variation. In r²SCAN the spin moments within atomic spheres are Mn ±4.18 μB. This calculation leaves out the U, so its moments and gap differ from the ground state's. Without spin–orbit coupling, and on a rough k-mesh, the gap is about 3.5 eV.", "The anisotropy is for 0 K, and includes the dipolar energy. We haven't tested the orbital moments against measurements.", "The remaining notes are on the crystal's structure and ground state.", "In our tests on five chlorides and bromides, the gap in r²SCAN with a U was up to 1.5 eV too narrow. We have tested no fluoride, whose gap may be several eV too narrow.", "r²SCAN+U can choose the wrong magnetic order, or give one to a crystal that really has none."], "caution": "Some of these results are doubtful; see the notes after them.", "structure": {"cell": {"a": 21.013, "b": 7.667, "c": 7.437}, "sites": [["Na", "4a", 0, 0, 0], ["Na", "8e", 0.2601, 0, 0], ["Na", "8g", 0.1231, 0.2542, 0.25], ["Mn", "4b", 0, 0.5, 0], ["Zr", "8g", 0.1355, 0.7823, 0.25], ["F", "4c", 0, 0.388, 0.25], ["F", "8g", 0.0724, 0.9938, 0.25], ["F", "8g", 0.1614, 0.5241, 0.25], ["F", "8g", 0.1951, 0.9919, 0.25], ["F", "16h", 0.0659, 0.2944, 0.5624], ["F", "16h", 0.1841, 0.2386, 0.5132]], "relaxed_in": "r²SCAN+U (U = 1.7 eV on Mn)", "starting_structure": "a measured one from the Crystallography Open Database"}, "values": {"anisotropy_constant_MJ_per_m3": 0.0059, "anisotropy_energy_meV_per_magnetic_atom": 0.011, "easy_axis": "b", "hard_axis": "c", "direction_is_clear_of_the_known_error": false, "orbital_moments_μB": {"spins along b": {"Mn": 0.002}, "spins along a": {"Mn": 0.002}}}, "ground_state": {"method": "r²SCAN+U", "program": "dft", "energy_above_hull_meV_per_atom": 5, "magnetic_order": "antiferromagnetic"}, "notes_on_the_results": {"notes": ["In the calculated order, spins are opposed in all of the Mn–Mn pairs at 3.72 Å. The real crystal's pattern can be another.", "The easiest direction comes out as b. Spins along a cost 0.0110 meV per magnetic atom more, and along c, the hardest, 0.0742. The barrier between the first two is K = 0.0059 MJ/m³. K is less than semilocal functionals usually miss by in an insulator, so which direction is easier isn't settled.", "In meV per magnetic atom, the energy along a less that along b is made of +0.0054 from spin–orbit coupling in second variation and +0.0056 from the dipolar fields between the atoms (without a sample's shape). Half the change in each element's spin–orbit energy is Na +0.0000, Mn +0.0125, Zr −0.0005, F −0.0060. That splits what two elements cause together equally between them, and would add up to the first part if second order were exact.", "Orbital moments are means over a site's atoms, projected on orthogonalised (Löwdin) atomic orbitals, in second variation, and positive where parallel to the atom's spin.", "The dipolar part is summed over the spin density of the run without spin–orbit coupling. It leaves out each atom's field on itself, taking an atom to be all the points that lie nearest to it. With touching spheres as the atoms, it would be −0.0075 meV per magnetic atom, in place of +0.0056.", "In its projected form, r²SCAN sees the spin density only along the direction that is being tested, so a tilt of the spins away from that direction has no exchange field. Symmetry lets the spins cant when they lie along some of these directions. The projected form leaves out the energy of that canting, which can exceed the whole anisotropy, and reverse its sign. Second variation in the multicollinear form, which includes canting but can also give an ion a false anisotropy, above all one of spin ½, would make the whole energy along a less that along b +0.0214 meV per magnetic atom, in place of +0.0110.", "The finest k-mesh has 216 points, with a smearing of 0.05 eV. The directions are compared by their free energies at that smearing. The PAW data and the cutoff, of 627 eV, are the defaults of the DFT code."]}, "run_times": {"this_property": ["r²SCAN single point (46 atoms, 3×3×3 k-mesh, spin-polarised): 31 s on 8 vCPUs (Intel Xeon).", "NumPy and SciPy, dipolar sum over the spin density: 48 s on 8 vCPUs (Intel Xeon).", "r²SCAN single point with force-theorem magnetic anisotropy, continued from the converged state, 2 runs (46 atoms, 3×3×3 k-mesh, 6×6×6 k-mesh for the non-self-consistent bands, spin-polarised): 5.0 to 8.6 min each on 8 vCPUs (Intel Xeon).", "Together these used 2.0 vCPU-hours."]}}